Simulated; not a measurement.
{"formula": "SrIn2SnO6", "space_group": "R3", "property": "refractive index and optical absorption", "method": {"name": "r²SCAN by independent particles, moved to HSE06's gap, without excitons, local fields, phonons or spin–orbit coupling", "program": "dft", "known_error": "In our tests on 54 crystals with direct gaps over 1.2 eV, it missed the refractive index measured below the gap by 3% on average, while Abbe numbers were about a quarter too high, and absorption near the edge was often only half the measured."}, "notes": ["The onsets share the error of HSE06's gap. In our tests on 31 oxides and halides of Zn, Cd, Ga, In, Ge, Sn or Sb, HSE06's gap was nearly always narrower than the measured one, by 0.55 eV on average.", "The remaining notes are on the crystal's structure and ground state.", "The gap of an oxide of Zn, Cd, In or tetravalent Sn in r²SCAN is often half the real one."], "structure": {"cell": {"a": 5.619, "c": 14.9}, "sites": [["Sr", "3a", 0, 0, 0], ["In", "3a", 0, 0, 0.2226], ["In", "3a", 0, 0, 0.7315], ["Sn", "3a", 0, 0, 0.525], ["O", "9b", 0.0058, 0.3259, 0.1305], ["O", "9b", 0.0906, 0.7219, 0.2876]], "relaxed_in": "r²SCAN", "starting_structure": "a calculated one from the Alexandria database"}, "values": {"refractive_index_at_long_wavelengths": 1.95, "electronic_permittivity": 3.81, "refractive_index_at_589_nm": 2.0, "refractive_index_at_589_nm_by_polarisation": {"across c": 2.02, "along c": 1.98}, "birefringence_at_long_wavelengths": 0.034, "birefringence_at_589_nm": 0.034, "abbe_number": 24, "onset_of_direct_absorption_at_1_per_μm_eV": 3.48, "onset_above_band_gap_eV": 0.46, "onset_of_direct_absorption_at_10_per_μm_eV": 4.17, "direct_absorption_at_589_nm_per_μm": 0, "efficiency_of_an_ideal_solar_cell_0.5_μm_thick_by_direct_absorption_percent": 1.5}, "ground_state": {"method": "r²SCAN", "program": "dft", "energy_above_hull_meV_per_atom": 74, "magnetic_order": "none"}, "notes_on_the_results": {"notes": ["Every transition is moved up by 0.90 eV, which makes the least direct gap 3.13 eV, as in HSE06. The band gap in HSE06 is 3.02 eV, and without phonons nothing is absorbed between the two.", "The transition across r²SCAN's least direct gap, at Γ, is weak: its Kane energy 2|p|²/m is 0.11 eV, as a mean over polarisations (0.17 across c and 0.00 along c). That is summed over the 2 transitions within about 0.03 eV of the lowest. The first transition at that point whose mean Kane energy is 1 eV or more lies 0.36 eV higher.", "Direct absorption that is under 1 per μm, but can still matter in a thick piece, begins at the least direct gap of 3.13 eV.", "The polarisations' onsets lie close together: their spread, from where one reaches 1 per μm to where all do, is 0.03 eV.", "Up to 10 eV, the mean ε₂, smoothed by 0.1 eV, has peaks of 3.1 at 7.6 eV and 4.3 at 9.4 eV.", "Sunlight (AM1.5G) offers 1.8 mA/cm² above the band gap of 3.02 eV, of which a film 500 nm thick on a mirror, with no reflection at its front, absorbs 0.6 by direct transitions. With only the radiative loss of a perfect absorber with that gap, a film's efficiency would be 1.5%."]}, "run_times": {"this_property": ["HSE06 single point with band energies (10 atoms, 4×4×4 k-mesh, bands at 1 k-point): 14 s on 16 vCPUs (Intel Xeon).", "r²SCAN single point with independent-particle optics (10 atoms, 5×5×5 k-mesh, 78 bands, k·p interpolation between the k-points): 22 s on 4 vCPUs (AMD EPYC).", "r²SCAN single point with independent-particle optics (10 atoms, 5×5×5 k-mesh, 1 k-point for the optics, 20 empty bands): 9 s on 4 vCPUs (AMD EPYC).", "Together these used 5.8 vCPU-minutes."]}}